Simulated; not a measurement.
{"formula": "Sc3Fe4Ge4", "space_group": "Immm", "property": "plasma frequency and Fermi velocity", "method": {"name": "r²SCAN", "program": "The DFT code and BoltzTraP2 26.3.1", "known_error": "In our tests on 28 metals, its plasma frequencies missed the measured ones by 13% in the median and were mostly too high, most of all in the magnets Fe and FeSn, at 1.7 and 2.6 times the measured."}, "notes": ["BoltzTraP2 interpolated the bands from 476 irreducible k-points. The sums over the Fermi surface are at 300 K, without spin–orbit coupling, averaged over magnetic domains. The plasma frequency is Drude's, unscreened. All electrons are taken to have one mean free path λ, which isn't calculated. Correlations that make electrons heavier are left out.", "These are the figures of the magnetic order that is given, and can change much with that order.", "The remaining notes are on the crystal's structure and ground state.", "r²SCAN puts the magnetic metals Cr, Fe and Co too low in energy beside many of their compounds, so one that has been made can seem unstable, most of all where that element is among its competing phases.", "r²SCAN can give a metal moments that are too large, or that the real one lacks, and can choose the wrong order."], "caution": "The crystal's structure or ground state is in some doubt; see the notes after the results.", "structure": {"cell": {"a": 4.028, "b": 6.714, "c": 12.929}, "sites": [["Sc", "2a", 0, 0, 0], ["Sc", "4j", 0.5, 0, 0.375], ["Fe", "8l", 0, 0.3198, 0.6764], ["Ge", "4h", 0, 0.1966, 0.5], ["Ge", "4i", 0, 0, 0.2249]], "relaxed_in": "r²SCAN", "starting_structure": "a calculated one, made by putting other elements into a structure from the Materials Project or the Crystallography Open Database and relaxing it with the learned potential PET-OMat"}, "values": {"plasma_frequency_eV": 1.81, "rms_fermi_velocity_1e5_m_per_s": 1.7, "resistivity_times_mean_free_path_1e-16_ohm_m2": 27.3, "lowest_plasma_frequency_eV": 1.53, "highest_plasma_frequency_eV": 2.16, "resistivity_times_mean_free_path_along_best_axis_1e-16_ohm_m2": 20.2, "resistivity_times_mean_free_path_along_worst_axis_1e-16_ohm_m2": 35.1}, "ground_state": {"method": "r²SCAN", "program": "dft", "energy_above_hull_meV_per_atom": 27, "magnetic_order": "antiferromagnetic"}, "notes_on_the_results": {"notes": ["The plasma frequency is 2.16 eV along a, 1.67 along b and 1.53 along c, with a root mean square of 1.81. On their own k-mesh, these sums have 0.69 states per eV and atom at the Fermi level.", "The resistivity times λ is 20.2 × 10⁻¹⁶ Ω m² along a, 31.2 along b and 35.1 along c, with a harmonic mean of 27.3.", "The remaining notes are on the crystal's structure and ground state.", "In its magnetic order, a distortion shifts atoms by up to 0.01 Å, which is averaged out in the structure that is given."]}, "run_times": {"this_property": ["r²SCAN single point with band energies, 6 runs (22 atoms, 256 k-points, spin-polarised): from 61 s (bands at 238 k-points) to 4.7 min (bands at 320 k-points) on 16 vCPUs, summing to 15 min.", "BoltzTraP2, band interpolation and Boltzmann transport, 3 runs (22 atoms, 16 bands): from 4 s (68 irreducible k-points) to 6 s (476 irreducible k-points) on 4 vCPUs, summing to 14 s.", "Together these used 4.1 vCPU-hours."]}}